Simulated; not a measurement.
{"formula": "RbNaCu2I4", "space_group": "I222", "property": "band gap", "method": {"name": "HSE06, without phonons or spin–orbit coupling, but for the values that name the coupling", "program": "dft", "known_error": "In our tests on 80 compounds of Cu or Ag, HSE06 missed the measured gap by 0.35 eV on average, and was usually too narrow."}, "notes": ["HSE06's band edges were sought on its k-mesh, at points where the ground state's bands lie at or near their edges, and where its own levels pointed to a narrower gap. So a place that symmetry doesn't fix is usually taken from those bands, and is only rough.", "The change that spin–orbit coupling makes to the gap is from HSE06 made self-consistent with it.", "Coordinates of k are in the reciprocal axes of the conventional cell.", "The remaining notes are on the crystal's structure and ground state.", "r²SCAN binds monovalent Cu in halides too weakly against divalent Cu and the metal, by 0.3 to 0.5 eV for each Cu atom in our tests against measurement. So it makes the real CuCl, CuBr and CuI unstable, and halides with less Cu too stable."], "structure": {"cell": {"a": 7.714, "b": 8.631, "c": 8.799}, "sites": [["Rb", "2a", 0, 0, 0], ["Na", "2c", 0, 0, 0.5], ["Cu", "4j", 0, 0.5, 0.1424], ["I", "8k", 0.2353, 0.3171, 0.8119]], "relaxed_in": "r²SCAN+rVV10", "starting_structure": "a calculated one from the Alexandria database"}, "values": {"band_gap_eV": 3.63, "gap_type": "indirect", "valence_top_at": "zone-boundary point k = (0, 0, 1)", "conduction_bottom_at": "Γ", "least_direct_gap_eV": 4.09, "least_direct_gap_at": "near k = (0.53, 0, 0)", "band_gap_with_spin_orbit_eV": 3.58, "least_direct_gap_with_spin_orbit_eV": 3.9}, "ground_state": {"method": "r²SCAN+rVV10", "program": "dft", "energy_above_hull_meV_per_atom": 89, "band_gap_eV": 2.68, "band_gap_with_spin_orbit_eV": 2.66, "magnetic_order": "none"}, "run_times": {"this_property": ["HSE06 single point with band energies, 2 runs (8 atoms): 21 s (16 k-points, bands at 1 k-point) and 37 s (32 k-points, bands at 2 k-points) on 16 vCPUs (Intel Xeon).", "HSE06+SOC single point with band energies (8 atoms, 16 k-points, bands at 1 k-point): 93 s on 16 vCPUs (Intel Xeon).", "Together these used 40 vCPU-minutes."]}}